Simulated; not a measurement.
{"formula": "Zr3RuS6", "space_group": "R-3", "property": "relaxed structure and formation energy", "method": {"name": "r²SCAN", "program": "dft", "known_error": "On compounds other than oxides and halides in our tests, it missed measured formation enthalpies by 0.06 eV per atom and volumes by 1.6% on average. Its competing phases and elements may have used any of our builds. Put on one zero, their energies agreed within 0.13 meV per atom in nine of ten, but about one magnetic run in fifty ended in another state."}, "notes": ["A learned potential took the relaxation's first steps, and DFT finished it. No distortion of lower symmetry was looked for, except any that an order of spins or orbitals brings, so the crystal may be unstable against one.", "The hull is built from a list of measured and predicted phases of these elements, in the same method. Most of those were relaxed by a learned potential and then loosely by DFT, which in a few left the potential's cell as it was.", "In our tests the cohesive energies of 22 transition metals missed by 0.4 eV per atom on average, and a compound carries its elements' errors in proportion.", "The states at the Fermi level are averaged over about 0.1 eV.", "A label such as Zr1 counts that element's sites, in the structure's order.", "Our list of phases has no other structure of this formula, so none was compared."], "values": {"formation_energy_eV_per_atom": -1.547, "energy_above_hull_meV_per_atom": 67, "cohesive_energy_eV_per_atom": 5.66, "band_gap_eV": 0.0, "states_at_fermi_level_per_eV_per_atom": 0.44, "unenhanced_sommerfeld_coefficient_mJ_per_K2_per_mol_of_atoms": 1.04, "density_g_per_cm3": 4.84, "volume_Å3_per_atom": 19.47, "magnetic_order": "none", "dimensions_of_bonding": 3, "is_polar": false, "nearest_neighbours_Å": {"Ru–S": 2.43, "Zr–S": 2.56}, "neighbours": {"Zr1": "6 S at 2.59 Å [ZrS₆ octahedron]", "Zr2": "6 S (3 at 2.56 and 3 at 2.60 Å) and 1 Ru at 3.03 Å [ZrS₆ octahedron, angles 84 to 92°]", "Ru": "6 S at 2.43 Å and 2 Zr at 3.03 Å [RuS₆ octahedron]", "S": "1 Ru at 2.43 Å and 3 Zr (1 at 2.56, 1 at 2.59 and 1 at 2.60 Å)"}, "shortest_distances_of_other_pairs_Å": {"Zr–Zr": 3.59}, "lowest_mixture_of_other_formulas": [{"formula": "ZrS2", "space_group": "P-3m1", "share_of_atoms": 0.9, "formation_energy_eV_per_atom": -1.793, "structure_is_from": "the Materials Project"}, {"formula": "Ru", "share_of_atoms": 0.1}], "energy_above_that_mixture_meV_per_atom": 67}, "structure": {"cell": {"a": 6.221, "c": 17.427}, "sites": [["Zr", "3a", 0, 0, 0], ["Zr", "6c", 0, 0, 0.3264], ["Ru", "3b", 0, 0, 0.5], ["S", "18f", 0.0058, 0.3249, 0.5786]], "relaxed_in": "r²SCAN", "before_relaxation": {"source": "a calculated one from the Alexandria database", "space_group": "R-3", "cell": {"a": 6.203, "c": 17.626}, "sites": [["Zr", "3a", 0, 0, 0], ["Zr", "6c", 0, 0, 0.3272], ["Ru", "3b", 0, 0, 0.5], ["S", "18f", 0.0054, 0.3257, 0.5779]]}}, "notes_on_the_results": {"notes": ["Through its 6 S, Zr1 shares edges with 6 Zr, and corners with 6 Ru. Through its 6 S, Zr2 shares a face with 1 Ru, edges with 6 Zr, and corners with 3 Ru. Through its 6 S, Ru shares faces with 2 Zr, and corners with 12 Zr.", "The formation energy is relative to ω-Zr (lower in r²SCAN than its usual form), hcp Ru and orthorhombic S₈.", "No lower state came from starting with parallel or opposed spins."]}, "run_times": {"relaxation_and_ground_state": ["The learned potential PET-MAD, first guess at the structure, which DFT may not use (10 atoms): 21 s on 4 vCPUs (AMD EPYC).", "r²SCAN single point, 6 runs (10 atoms): from 8 s (200 k-points, light settings) to 15 s (196 k-points, spin-polarised, light settings) on 4 vCPUs (AMD EPYC), summing to 71 s.", "r²SCAN single point, 4 runs: from 7 s (10 atoms, 448 k-points) to 25 s (20 atoms, 100 k-points, spin-polarised, light settings) on 16 vCPUs (AMD EPYC), summing to 61 s.", "r²SCAN relaxation (10 atoms, 6×6×6 k-mesh, 6 steps): 10 s on 16 vCPUs (AMD EPYC).", "r²SCAN single point with band energies (10 atoms, 245 k-points, bands at 246 k-points): 13 s on 16 vCPUs (AMD EPYC).", "Together these used 29 vCPU-minutes."]}}